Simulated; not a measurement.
{"formula": "Bi6GeTe10", "space_group": "R-3m", "property": "band gap under pressure", "method": {"name": "r²SCAN+rVV10, from cells of slightly less and more volume with the shape and atoms relaxed, at 0 K", "program": "dft", "known_error": "In our tests of r²SCAN on nine mostly stiff crystals without moments, the gap's dE/d ln V was on average 1.0 eV from the measured one and its dE/dP 7 meV per GPa, though a soft crystal's error per GPa can be many times that."}, "notes": ["Its molecules, chains or layers are only weakly bound to one another, so the modulus, and any slope per GPa, is rough.", "The remaining notes are on the crystal's structure and ground state.", "Without spin–orbit coupling, the gap in r²SCAN+rVV10 of a compound of Pb, Bi or Po can be far wider than the real one, as it is in PbTe and Bi₂Te₃.", "With spin–orbit coupling a gap in r²SCAN+rVV10 is usually too narrow, so it needn't be nearer the real one than the gap without."], "caution": "Some of these results are doubtful; see the notes after them.", "values": {"gap_slope_with_pressure_meV_per_GPa": -130, "gap_slope_with_log_volume_eV": 3.82, "least_direct_gap_slope_with_log_volume_eV": 3.82, "hydrostatic_bulk_modulus_GPa": 29.3}, "structure": {"cell": {"a": 4.37, "c": 104.721}, "sites": [["Ge", "3a", 0, 0, 0], ["Bi", "6c", 0, 0, 0.2365], ["Bi", "6c", 0, 0, 0.2979], ["Bi", "6c", 0, 0, 0.4693], ["Te", "6c", 0, 0, 0.0519], ["Te", "6c", 0, 0, 0.1164], ["Te", "6c", 0, 0, 0.1809], ["Te", "6c", 0, 0, 0.349], ["Te", "6c", 0, 0, 0.4137]], "relaxed_in": "r²SCAN+rVV10", "starting_structure": "a guess, made by putting other elements into a known structure and scaling its cell"}, "ground_state": {"method": "r²SCAN+rVV10", "program": "dft", "energy_above_hull_meV_per_atom": 7, "band_gap_eV": 0.76, "band_gap_with_spin_orbit_eV": 0.0, "magnetic_order": "none"}, "notes_on_the_results": {"notes": ["With 2% less and more volume (steps of 0.02 in ln V), and the shape and atoms relaxed, the pressure changes by +0.65 and −0.53 GPa, which is a bulk modulus of 29.3 GPa. Each 1% of volume changes a by 0.19% and c by 0.63%.", "The r²SCAN+rVV10 gap changes by −76 meV when squeezed and by +77 meV when stretched, so dE/d ln V is 3.82 eV and dE/dP is −130.4 meV per GPa.", "The gap stays direct, so the least direct gap has nearly the same slope.", "Spin–orbit coupling closes the gap in r²SCAN+rVV10, so these values, which leave it out, may be far off."]}, "run_times": {"this_property": ["r²SCAN+rVV10 relaxation in a fixed cell, 7 runs (17 atoms, 100 k-points): from 12 s (1 step) to 38 s (6 steps) on 16 vCPUs (AMD EPYC), summing to 2.7 min.", "r²SCAN+rVV10 single point with band energies, 3 runs (17 atoms, 49 k-points, bands at 16 k-points): 9 to 11 s each on 16 vCPUs (AMD EPYC), summing to 31 s.", "Together these used 51 vCPU-minutes."]}}